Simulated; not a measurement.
{"formula": "SrNiPdGa2", "space_group": "I-4m2", "property": "electric field gradients and quadrupole couplings", "method": {"name": "r²SCAN", "program": "our DFT code", "known_error": "In our tests on 74 crystals, 83 quadrupole couplings of various elements lay typically 10% from the measured ones, and within 25% four times in five, though small ones can be far off."}, "notes": ["The gradients are for atoms at rest. Vzz is the tensor's principal value of largest size. A coupling is the size of eQVzz/h, for the isotope's tabulated quadrupole moment Q (Stone, IAEA, INDC(NDS)-0833, 2021).", "The gradient at Pd is what is left of large parts that cancel. In our repeats of gradients over 0.3 × 10²¹ V/m² that passed our other checks, our DFT code's and VASP's sizes differed by over a quarter at 3 of 36 sites of Pd and 12 of 55 of Pt.", "The gradient at Ni is less sure than the known error says. In our repeats of gradients over 0.3 × 10²¹ V/m² that passed our other checks, our DFT code's and VASP's sizes differed by over a quarter at 17 of 48 sites of Ni and 12 of 44 of Ir, against 4% of all others."], "caution": "Some of these results are doubtful; see the notes after them.", "structure": {"cell": {"a": 4.308, "c": 10.349}, "sites": [["Sr", "2a", 0, 0, 0], ["Ni", "2c", 0, 0.5, 0.25], ["Pd", "2d", 0, 0.5, 0.75], ["Ga", "4e", 0, 0, 0.3634]], "relaxed_in": "r²SCAN", "starting_structure": "a calculated one from the Alexandria database"}, "values": {"sites": {"Sr": {"Vzz_1e21_V_per_m2": -4.2, "asymmetry": 0.0, "isotope": "87Sr", "quadrupole_coupling_size_MHz": 30.9, "highest_NQR_line_MHz": 5.16}, "Ni": {"Vzz_1e21_V_per_m2": -1.3, "asymmetry": 0.0, "isotope": "61Ni", "quadrupole_coupling_size_MHz": 5.1, "highest_NQR_line_MHz": 2.55}, "Pd": {"Vzz_1e21_V_per_m2": 5.07, "asymmetry": 0.0, "isotope": "105Pd", "quadrupole_coupling_size_MHz": 81.0, "highest_NQR_line_MHz": 24.3}, "Ga": {"Vzz_1e21_V_per_m2": 3.2, "asymmetry": 0.33, "Vzz_axis": "along c", "isotope": "69Ga", "quadrupole_coupling_size_MHz": 13.2, "highest_NQR_line_MHz": 6.73}}}, "ground_state": {"method": "r²SCAN", "program": "our DFT code", "energy_above_hull_meV_per_atom": 73, "magnetic_order": "none"}, "notes_on_the_results": {"notes": ["By Löwdin's projections, Ga's p orbital along the axis of Vzz holds 0.74 electrons, and the two across it 0.79 each on average. These counts move charge from anions to cations, so they compare only between sites with like neighbours, and to about 0.03 electron. In our tests an imbalance of under 0.2 electron followed the gradient poorly.", "At Sr, Ni and Pd, a coarser mesh of k-points may change the gradient by up to a quarter, or by 0.04 × 10²¹ V/m² where it is small."]}, "run_times": {"this_property": ["Our DFT code, r²SCAN single point with electric field gradients, 2 runs (5 atoms): 27 s (1,944 k-points) and 54 s (4,096 k-points) on 4 vCPUs (AMD EPYC).", "Our DFT code, r²SCAN single point (5 atoms, 972 k-points): 23 s on 4 vCPUs (Intel Xeon).", "Together these used 6.9 vCPU-minutes."]}}